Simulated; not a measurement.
{"formula": "Ca3In2Si3O12", "space_group": "Ia-3d", "property": "point defect", "of": {"defect": "N on O's site"}, "method": {"name": "DD-RSH-CAM supercell at one k-point, with the atoms held where r²SCAN left them after a search in PBEsol, and corrected for its size, with a higher spin's energy counted from its closed shell's by a second code", "program": "VASP 6.6.1, with our DFT code for the band gap and the permittivities, our DFT code for the energy of a higher spin against its closed shell, and pydefect 0.10.1 for the correction", "known_error": "Four deep acceptors' levels were 0.4 to 1.2 eV deeper than measured. None of those checks against measurement had a state whose energy was counted from its closed shell's by a second code, as one is here."}, "notes": ["The remaining notes are on the crystal's structure and ground state.", "The gap in r²SCAN is typically 20 to 30% too narrow, by our tests."], "caution": "Some of these results are doubtful; see the notes after them.", "structure": {"cell": {"a": 12.331}, "sites": [["Ca", "24c", 0.125, 0, 0.25], ["In", "16a", 0, 0, 0], ["Si", "24d", 0.375, 0, 0.25], ["O", "96h", 0.0404, 0.0528, 0.6611]], "relaxed_in": "r²SCAN", "starting_structure": "a calculated one from the Materials Project"}, "values": {"host_band_gap_eV": 7.53, "stable_charges": [3, 2, 1, 0, -1], "further_charges_may_be_stable": true, "transition_levels": [{"charges": "+3/+2", "above_valence_band_eV": null, "below_conduction_band_eV": null}, {"charges": "+2/+1", "above_valence_band_eV": 2.76, "below_conduction_band_eV": 4.77}, {"charges": "+1/0", "above_valence_band_eV": 3.25, "below_conduction_band_eV": 4.28}, {"charges": "0/-1", "above_valence_band_eV": 4.43, "below_conduction_band_eV": 3.09}]}, "ground_state": {"method": "r²SCAN", "program": "our DFT code", "energy_above_hull_meV_per_atom": 0, "magnetic_order": "none"}, "notes_on_the_results": {"notes": ["Charges from +3 to −1 were calculated, in a supercell of 80 atoms whose images lie 10.7 Å apart. There, at one mean-value k-point, away from Γ, VASP relaxed 15 defect structures with PBEsol, and then, with r²SCAN, the best at each charge that the defect held. A relaxation stops, often at its first step in the second functional, once it is predicted to gain under 4 meV more in the first or 8 meV in the second, and that gain is counted. One that runs out of steps may have up to 50 meV left. The size correction (after Kumagai and Oba) uses a static permittivity of 9.6.", "VASP then ran DD-RSH-CAM on five of the defect's structures and on the perfect cell, with the atoms held. Those are the states that were stable in r²SCAN or might become so, and the hybrid hasn't tested any other charge. The valence-band top is the perfect cell's highest level, moved by r²SCAN's step from its k-point to the true top, and the gap of 7.5 eV is DD-RSH-CAM's by our DFT code. DD-RSH-CAM's share of exact exchange falls from 100% at short range to 31% at long range, which is the inverse of the crystal's electronic permittivity, and is half way between at 0.3 Å.", "As the Fermi level rises through the gap, the defect's charge goes from +3 to +2, then +1, then 0, then −1. (+2/+1) lies 2.76 eV above the valence-band top and 4.77 eV below the conduction-band bottom. (+1/0) lies 3.25 eV above the valence-band top and 4.28 eV below the conduction-band bottom. (0/−1) lies 4.43 eV above the valence-band top and 3.09 eV below the conduction-band bottom.", "At a charge of −1, it has 1 Si at 1.66 Å, 1 In at 2.07 Å and 2 Ca at 2.36 Å, where O had 1 Si at 1.65 Å, 1 In at 2.15 Å and 2 Ca at 2.41 to 2.52 Å. At a charge of 0, with one unpaired electron and 80% of the atoms' spin on one N, it has 1 Si at 1.73 Å, 1 In at 2.17 Å and 2 Ca at 2.49 to 2.53 Å, where O had 1 Si at 1.65 Å, 1 In at 2.15 Å and 2 Ca at 2.41 to 2.52 Å. At a charge of +1, it has 1 O at 1.54 Å, 1 Si at 1.76 Å and 1 In at 2.28 Å, where O had 1 Si at 1.65 Å, 1 In at 2.15 Å and 1 Ca at 2.41 Å (of which 1 Ca is now 3.05 Å away), and lies 0.6 Å off the site, and one O atom has moved 0.7 Å towards the defect's site. At a charge of +2, with one unpaired electron and 77% of the atoms' spin on one N, it has 1 O at 1.41 Å and 1 Si at 1.82 Å, where O had 1 Si at 1.65 Å, 1 In at 2.15 Å and 1 Ca at 2.41 Å (of which 1 Ca is now 3.20 Å away and 1 In is now 2.39 Å away), and lies 0.7 Å off the site, and one O atom has moved 0.8 Å towards the defect's site. At a charge of +3, with two unpaired electrons and 60% of the atoms' spin on one N, it has 1 O at 1.30 Å, where O had 1 Si at 1.65 Å, 1 In at 2.15 Å and 1 Ca at 2.41 Å (of which 1 Ca is now 3.35 Å away, 1 In is now 2.63 Å away and 1 Si is now 1.95 Å away), and lies 0.9 Å off the site, and one O atom has moved 0.8 Å towards the defect's site.", "Where a closed shell's last filled and first empty orbitals lay close in energy and were at least partly localised, our DFT code relaxed it in r²SCAN both without spin and as a triplet. For the charge of +3, where they lay 0.32 eV apart, the triplet was then relaxed in VASP too, and there it lies 0.32 eV lower than the closed shell, and so takes its place. Our DFT code then ran DD-RSH-CAM on both spins, each held at its own structure in r²SCAN. The higher spin's energy is VASP's for the closed shell plus our DFT code's difference, and its atoms' spins are our DFT code's, by Hirshfeld's partition. In DD-RSH-CAM the triplet at +3 is 0.96 eV lower than the closed shell, and takes its place. No state with opposed spins and no net moment was sought.", "At a charge of +3, DD-RSH-CAM leaves a force of 3.0 eV/Å, net of any in the perfect cell, on an atom, so that state might gain up to some tenths of an eV by relaxing.", "No charge more positive than +3 was calculated, though it may reach one, so a level may be missing. Each charge's spin was chosen at a k-point that splits degenerate levels, and in PBEsol unless another came close there or a triplet was run as above, so a higher one may be the true one. Only the nearest neighbours are listed, so longer bonds may be left out.", "In the study in r²SCAN, the last hole at a charge of +3 is bound hardly more deeply, if at all, than one that traps itself in the perfect crystal, which gains 0.88 eV with its self-interaction avoided. So it may belong or pass to the host, and that charge may not be stable. In our tests on nine oxides of Zn, Cd or main-group metals, DD-RSH-CAM's gap was always wider than the measured one, by 0.7 eV on average. So this gap may be too wide, and levels may lie nearer one edge or both than is given.", "With two or more holes, this defect may have a lower structure than the search found, since the atoms around it can then bond or move in more ways than were tried. So the values that this is likeliest to change aren't given, and the others are for the structures that were found."]}, "run_times": {"this_property": ["Our DFT code, r²SCAN DFPT permittivity and Born charges with their ground state (80 atoms, 3×3×3 k-mesh, further k-points of its own for the field's response): 98 s on 16 vCPUs (AMD EPYC).", "Our DFT code, RPA@r²SCAN dielectric matrix at one q-point with its ground state (80 atoms, 1 k-point, 3,911 empty bands, 100 eV screening cutoff): 5.0 min on 16 vCPUs (AMD EPYC).", "Our DFT code, DD-RSH-CAM single point (80 atoms, 2×2×2 k-mesh): 3.7 min on 32 vCPUs (AMD EPYC).", "Our DFT code, r²SCAN single point (80 atoms, 3×3×3 k-mesh): 11 s on 16 vCPUs (AMD EPYC).", "Our DFT code, HSE06 single point (80 atoms, 2×2×2 k-mesh): 2.9 min on 32 vCPUs (AMD EPYC).", "Our DFT code, r²SCAN single point with band energies (80 atoms, 3×3×3 k-mesh, bands at 4 k-points): 12 s on 16 vCPUs (AMD EPYC).", "Our DFT code, r²SCAN DFPT Γ-point phonons, permittivity and Born charges with their ground state (80 atoms, 3×3×3 k-mesh, further k-points of its own for the field's response): 5.4 min on 16 vCPUs (AMD EPYC).", "pydefect, finite-size charge corrections, 23 runs: 2 to 4 s each on 4 vCPUs (AMD EPYC), summing to 50 s.", "Our DFT code, r²SCAN relaxation of a supercell's atoms, to compare its spins, 2 runs (80 atoms, 1 k-point): 3.0 min (3 steps) and 9.8 min (spin-polarised, 5 steps) on 4 vCPUs (Intel Xeon).", "Our DFT code, DD-RSH-CAM single point of a supercell, to compare its spins, 2 runs (80 atoms, 1 k-point): 12 min and 22 min (spin-polarised) on 4 vCPUs (Intel Xeon).", "Its runs, timed or not, include those on the perfect crystal, and the semilocal search for the defect's structures."]}}